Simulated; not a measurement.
{"series": "dissociative adsorption, as the face changes (reaction: Si₂H₆(g) → SiH₃* + SiH₃*; crystal: InP; cover of the other sites: none)", "what_changes": "the face", "about": "These values are gathered from the members' own records, and the series may have further members that aren't given here. A pair of members is compared in the methods that have both. The methods disagree on it if two put it in opposite orders, each by more than any stated margin, and it's otherwise too close to tell if one is within that margin. Signs are counted likewise. A percentage is null where the mean size is within the margin. Agreement between methods doesn't show that they're right.", "quantities": [{"quantity": "the barrier from the lowest earlier minimum on the surface to the saddle, in eV", "methods_and_checks": ["Plane-wave PAW DFT on slabs in the DFT code, with no zero-point terms. A learned potential proposed the structures, r²SCAN+rVV10 converged them, and any other method is a single point on those. This sort of step missed our check against measurements. Against 3 measured activation energies of hydrides' and HCl's sticking on Si(001) and Ge(001), with zero-point terms added and the lowest of our mechanisms for each, r²SCAN+rVV10 was off by 0.33 eV on average (98% of their mean size), and too low in each. On the same structures the error was 0.26 eV (77%) in HSE06-D3(BJ), 0.21 eV (62%) in rev-vdW-DF2, 0.19 eV (57%) in RPBE. An apparent activation energy of sticking is only a rough measure of the saddle's energy from the gas. RPBE has no dispersion term, so can put a state that dispersion binds, as it does a large adsorbed molecule, far too high. The methods' agreement is therefore also counted without it."], "members": [{"member": "(001)-2×4 with mixed dimers, at the two atoms of one dimer (bare In and bare P)", "note": "Its own record lists a doubt. Its reaction energy is for the product in which SiH₃ goes to the In atom and SiH₃ to the P atom, and its other values are for a path on which SiH₃ goes to the P atom and SiH₃ to the In atom.", "r²SCAN+rVV10": 1.0, "HSE06-D3(BJ)": 0.95, "rev-vdW-DF2": 1.01, "RPBE": 1.04}, {"member": "(111)A-2×2, at two bonded surface atoms (bare In and bare P)", "r²SCAN+rVV10": 1.34, "HSE06-D3(BJ)": 1.31, "rev-vdW-DF2": 1.34, "RPBE": 1.51, "ωB97M-V": 1.58}], "agreement": {"margin": 0.03, "all methods but RPBE": {"on_each_member's_sign": {"agree": 2, "disagree": 0}, "on_each_pair's_order": {"agree": 1, "disagree": 0}}, "all methods": {"on_each_member's_sign": {"agree": 2, "disagree": 0}, "on_each_pair's_order": {"agree": 1, "disagree": 0}}, "HSE06-D3(BJ) against r²SCAN+rVV10": {"on_each_member's_sign": {"agree": 2, "disagree": 0}, "on_each_pair's_order": {"agree": 1, "disagree": 0}, "mean_difference": -0.04, "mean_absolute_difference_as_percent_of_the_mean_size": 3.4, "mean_absolute_difference_in_changes_between_members_as_percent_of_their_mean_size": 5.9}, "rev-vdW-DF2 against r²SCAN+rVV10": {"on_each_member's_sign": {"agree": 2, "disagree": 0}, "on_each_pair's_order": {"agree": 1, "disagree": 0}, "mean_difference": 0.005, "mean_absolute_difference_as_percent_of_the_mean_size": 0.4, "mean_absolute_difference_in_changes_between_members_as_percent_of_their_mean_size": 2.9}, "RPBE against r²SCAN+rVV10": {"on_each_member's_sign": {"agree": 2, "disagree": 0}, "on_each_pair's_order": {"agree": 1, "disagree": 0}, "mean_difference": 0.105, "mean_absolute_difference_as_percent_of_the_mean_size": 9.0, "mean_absolute_difference_in_changes_between_members_as_percent_of_their_mean_size": 38.2}}}, {"quantity": "the largest rise on the whole way from the reactants to the products, any desorption included, in eV", "methods_and_checks": ["Plane-wave PAW DFT on slabs in the DFT code, with no zero-point terms. A learned potential proposed the structures, r²SCAN+rVV10 converged them, and any other method is a single point on those. This sort of step missed our check against measurements. Against 3 measured activation energies of hydrides' and HCl's sticking on Si(001) and Ge(001), with zero-point terms added and the lowest of our mechanisms for each, r²SCAN+rVV10 was off by 0.33 eV on average (98% of their mean size), and too low in each. On the same structures the error was 0.26 eV (77%) in HSE06-D3(BJ), 0.21 eV (62%) in rev-vdW-DF2, 0.19 eV (57%) in RPBE. An apparent activation energy of sticking is only a rough measure of the saddle's energy from the gas. RPBE has no dispersion term, so can put a state that dispersion binds, as it does a large adsorbed molecule, far too high. The methods' agreement is therefore also counted without it."], "members": [{"member": "(001)-2×4 with mixed dimers, at the two atoms of one dimer (bare In and bare P)", "note": "Its own record lists a doubt. Its reaction energy is for the product in which SiH₃ goes to the In atom and SiH₃ to the P atom, and its other values are for a path on which SiH₃ goes to the P atom and SiH₃ to the In atom.", "r²SCAN+rVV10": 1.0, "HSE06-D3(BJ)": 0.95, "rev-vdW-DF2": 1.01, "RPBE": 1.19}, {"member": "(111)A-2×2, at two bonded surface atoms (bare In and bare P)", "r²SCAN+rVV10": 1.34, "HSE06-D3(BJ)": 1.31, "rev-vdW-DF2": 1.34, "RPBE": 1.74, "ωB97M-V": 1.58}], "agreement": {"margin": 0.03, "all methods but RPBE": {"on_each_member's_sign": {"agree": 2, "disagree": 0}, "on_each_pair's_order": {"agree": 1, "disagree": 0}}, "all methods": {"on_each_member's_sign": {"agree": 2, "disagree": 0}, "on_each_pair's_order": {"agree": 1, "disagree": 0}}, "HSE06-D3(BJ) against r²SCAN+rVV10": {"on_each_member's_sign": {"agree": 2, "disagree": 0}, "on_each_pair's_order": {"agree": 1, "disagree": 0}, "mean_difference": -0.04, "mean_absolute_difference_as_percent_of_the_mean_size": 3.4, "mean_absolute_difference_in_changes_between_members_as_percent_of_their_mean_size": 5.9}, "rev-vdW-DF2 against r²SCAN+rVV10": {"on_each_member's_sign": {"agree": 2, "disagree": 0}, "on_each_pair's_order": {"agree": 1, "disagree": 0}, "mean_difference": 0.005, "mean_absolute_difference_as_percent_of_the_mean_size": 0.4, "mean_absolute_difference_in_changes_between_members_as_percent_of_their_mean_size": 2.9}, "RPBE against r²SCAN+rVV10": {"on_each_member's_sign": {"agree": 2, "disagree": 0}, "on_each_pair's_order": {"agree": 1, "disagree": 0}, "mean_difference": 0.295, "mean_absolute_difference_as_percent_of_the_mean_size": 25.2, "mean_absolute_difference_in_changes_between_members_as_percent_of_their_mean_size": 61.8}}}, {"quantity": "the saddle's energy from the gas, in eV", "methods_and_checks": ["Plane-wave PAW DFT on slabs in the DFT code, with no zero-point terms. A learned potential proposed the structures, r²SCAN+rVV10 converged them, and any other method is a single point on those. This sort of step missed our check against measurements. Against 3 measured activation energies of hydrides' and HCl's sticking on Si(001) and Ge(001), with zero-point terms added and the lowest of our mechanisms for each, r²SCAN+rVV10 was off by 0.33 eV on average (98% of their mean size), and too low in each. On the same structures the error was 0.26 eV (77%) in HSE06-D3(BJ), 0.21 eV (62%) in rev-vdW-DF2, 0.19 eV (57%) in RPBE. An apparent activation energy of sticking is only a rough measure of the saddle's energy from the gas. RPBE has no dispersion term, so can put a state that dispersion binds, as it does a large adsorbed molecule, far too high. The methods' agreement is therefore also counted without it."], "members": [{"member": "(001)-2×4 with mixed dimers, at the two atoms of one dimer (bare In and bare P)", "note": "Its own record lists a doubt. Its reaction energy is for the product in which SiH₃ goes to the In atom and SiH₃ to the P atom, and its other values are for a path on which SiH₃ goes to the P atom and SiH₃ to the In atom.", "r²SCAN+rVV10": 0.62, "HSE06-D3(BJ)": 0.41, "rev-vdW-DF2": 0.69, "RPBE": 1.19}, {"member": "(111)A-2×2, at two bonded surface atoms (bare In and bare P)", "r²SCAN+rVV10": 0.94, "HSE06-D3(BJ)": 0.74, "rev-vdW-DF2": 1.0, "RPBE": 1.74, "ωB97M-V": 1.08}], "agreement": {"margin": 0.03, "all methods but RPBE": {"on_each_member's_sign": {"agree": 2, "disagree": 0}, "on_each_pair's_order": {"agree": 1, "disagree": 0}}, "all methods": {"on_each_member's_sign": {"agree": 2, "disagree": 0}, "on_each_pair's_order": {"agree": 1, "disagree": 0}}, "HSE06-D3(BJ) against r²SCAN+rVV10": {"on_each_member's_sign": {"agree": 2, "disagree": 0}, "on_each_pair's_order": {"agree": 1, "disagree": 0}, "mean_difference": -0.205, "mean_absolute_difference_as_percent_of_the_mean_size": 26.3, "mean_absolute_difference_in_changes_between_members_as_percent_of_their_mean_size": 3.1}, "rev-vdW-DF2 against r²SCAN+rVV10": {"on_each_member's_sign": {"agree": 2, "disagree": 0}, "on_each_pair's_order": {"agree": 1, "disagree": 0}, "mean_difference": 0.065, "mean_absolute_difference_as_percent_of_the_mean_size": 8.3, "mean_absolute_difference_in_changes_between_members_as_percent_of_their_mean_size": 3.1}, "RPBE against r²SCAN+rVV10": {"on_each_member's_sign": {"agree": 2, "disagree": 0}, "on_each_pair's_order": {"agree": 1, "disagree": 0}, "mean_difference": 0.685, "mean_absolute_difference_as_percent_of_the_mean_size": 87.8, "mean_absolute_difference_in_changes_between_members_as_percent_of_their_mean_size": 71.9}}}, {"quantity": "the adsorption energy, in eV", "methods_and_checks": ["Plane-wave PAW DFT on slabs in the DFT code, with no zero-point terms. A learned potential proposed the structures, r²SCAN+rVV10 converged them, and any other method is a single point on those. This sort of step missed our check against measurements. Against 3 measured activation energies of hydrides' and HCl's sticking on Si(001) and Ge(001), with zero-point terms added and the lowest of our mechanisms for each, r²SCAN+rVV10 was off by 0.33 eV on average (98% of their mean size), and too low in each. On the same structures the error was 0.26 eV (77%) in HSE06-D3(BJ), 0.21 eV (62%) in rev-vdW-DF2, 0.19 eV (57%) in RPBE. An apparent activation energy of sticking is only a rough measure of the saddle's energy from the gas. RPBE has no dispersion term, so can put a state that dispersion binds, as it does a large adsorbed molecule, far too high. The methods' agreement is therefore also counted without it."], "members": [{"member": "(001)-2×4 with mixed dimers, at the two atoms of one dimer (bare In and bare P)", "note": "Its own record lists a doubt. Its reaction energy is for the product in which SiH₃ goes to the In atom and SiH₃ to the P atom, and its other values are for a path on which SiH₃ goes to the P atom and SiH₃ to the In atom.", "r²SCAN+rVV10": -0.39, "HSE06-D3(BJ)": -0.54, "rev-vdW-DF2": -0.32, "RPBE": 0.21}, {"member": "(111)A-2×2, at two bonded surface atoms (bare In and bare P)", "r²SCAN+rVV10": -0.4, "HSE06-D3(BJ)": -0.57, "rev-vdW-DF2": -0.34, "RPBE": 0.23, "ωB97M-V": -0.49}], "agreement": {"margin": 0.03, "all methods but RPBE": {"on_each_member's_sign": {"agree": 2, "disagree": 0}, "on_each_pair's_order": {"agree": 0, "disagree": 0, "too_close_to_tell": 1}}, "all methods": {"on_each_member's_sign": {"agree": 0, "disagree": 2}, "on_each_pair's_order": {"agree": 0, "disagree": 0, "too_close_to_tell": 1}}, "HSE06-D3(BJ) against r²SCAN+rVV10": {"on_each_member's_sign": {"agree": 2, "disagree": 0}, "on_each_pair's_order": {"agree": 0, "disagree": 0, "too_close_to_tell": 1}, "mean_difference": -0.16, "mean_absolute_difference_as_percent_of_the_mean_size": 40.5, "mean_absolute_difference_in_changes_between_members_as_percent_of_their_mean_size": null}, "rev-vdW-DF2 against r²SCAN+rVV10": {"on_each_member's_sign": {"agree": 2, "disagree": 0}, "on_each_pair's_order": {"agree": 0, "disagree": 0, "too_close_to_tell": 1}, "mean_difference": 0.065, "mean_absolute_difference_as_percent_of_the_mean_size": 16.5, "mean_absolute_difference_in_changes_between_members_as_percent_of_their_mean_size": null}, "RPBE against r²SCAN+rVV10": {"on_each_member's_sign": {"agree": 0, "disagree": 2}, "on_each_pair's_order": {"agree": 0, "disagree": 0, "too_close_to_tell": 1}, "mean_difference": 0.615, "mean_absolute_difference_as_percent_of_the_mean_size": 155.7, "mean_absolute_difference_in_changes_between_members_as_percent_of_their_mean_size": null}}}, {"quantity": "the reaction energy, in eV", "methods_and_checks": ["Plane-wave PAW DFT on slabs in the DFT code, with no zero-point terms. A learned potential proposed the structures, r²SCAN+rVV10 converged them, and any other method is a single point on those. This sort of step missed our check against measurements. Against 3 measured activation energies of hydrides' and HCl's sticking on Si(001) and Ge(001), with zero-point terms added and the lowest of our mechanisms for each, r²SCAN+rVV10 was off by 0.33 eV on average (98% of their mean size), and too low in each. On the same structures the error was 0.26 eV (77%) in HSE06-D3(BJ), 0.21 eV (62%) in rev-vdW-DF2, 0.19 eV (57%) in RPBE. An apparent activation energy of sticking is only a rough measure of the saddle's energy from the gas. RPBE has no dispersion term, so can put a state that dispersion binds, as it does a large adsorbed molecule, far too high. The methods' agreement is therefore also counted without it."], "members": [{"member": "(001)-2×4 with mixed dimers, at the two atoms of one dimer (bare In and bare P)", "note": "Its own record lists a doubt. Its reaction energy is for the product in which SiH₃ goes to the In atom and SiH₃ to the P atom, and its other values are for a path on which SiH₃ goes to the P atom and SiH₃ to the In atom.", "r²SCAN+rVV10": -1.15, "HSE06-D3(BJ)": -1.35, "rev-vdW-DF2": -1.01, "RPBE": -0.58}, {"member": "(111)A-2×2, at two bonded surface atoms (bare In and bare P)", "r²SCAN+rVV10": -0.59, "HSE06-D3(BJ)": -0.83, "rev-vdW-DF2": -0.43, "RPBE": 0.22, "ωB97M-V": -0.68}], "agreement": {"margin": 0.03, "all methods but RPBE": {"on_each_member's_sign": {"agree": 2, "disagree": 0}, "on_each_pair's_order": {"agree": 1, "disagree": 0}}, "all methods": {"on_each_member's_sign": {"agree": 1, "disagree": 1}, "on_each_pair's_order": {"agree": 1, "disagree": 0}}, "HSE06-D3(BJ) against r²SCAN+rVV10": {"on_each_member's_sign": {"agree": 2, "disagree": 0}, "on_each_pair's_order": {"agree": 1, "disagree": 0}, "mean_difference": -0.22, "mean_absolute_difference_as_percent_of_the_mean_size": 25.3, "mean_absolute_difference_in_changes_between_members_as_percent_of_their_mean_size": 7.1}, "rev-vdW-DF2 against r²SCAN+rVV10": {"on_each_member's_sign": {"agree": 2, "disagree": 0}, "on_each_pair's_order": {"agree": 1, "disagree": 0}, "mean_difference": 0.15, "mean_absolute_difference_as_percent_of_the_mean_size": 17.2, "mean_absolute_difference_in_changes_between_members_as_percent_of_their_mean_size": 3.6}, "RPBE against r²SCAN+rVV10": {"on_each_member's_sign": {"agree": 1, "disagree": 1}, "on_each_pair's_order": {"agree": 1, "disagree": 0}, "mean_difference": 0.69, "mean_absolute_difference_as_percent_of_the_mean_size": 79.3, "mean_absolute_difference_in_changes_between_members_as_percent_of_their_mean_size": 42.9}}}]}